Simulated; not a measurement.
{"formula": "LaIrGeP", "space_group": "P4/nmm", "property": "electric field gradients and quadrupole couplings", "method": {"name": "r²SCAN", "program": "dft", "known_error": "These runs use's own PAW data, which differ from the ground state's."}, "notes": ["The gradients are for atoms at rest. Vzz is the tensor's principal value of largest size. A coupling is the size of eQVzz/h, for the isotope's tabulated quadrupole moment Q (Stone, IAEA, INDC(NDS)-0833, 2021).", "Spin–orbit coupling is left out, which can move the gradients at and beside Ir. In our tests it moved some heavy elements' by next to nothing, and Bi's in Bi₂Se₃ by over half."], "caution": "Some of these results are doubtful; see the notes after them.", "values": {"sites": {"La": {"Vzz_1e21_V_per_m2": 5.02, "asymmetry": 0.0, "isotope": "139La", "quadrupole_coupling_size_MHz": 25.0, "highest_NQR_line_MHz": 5.36}, "Ir": {"Vzz_1e21_V_per_m2": 2.53, "asymmetry": 0.0, "Vzz_axis": "along c", "isotope": "191Ir", "quadrupole_coupling_size_MHz": 50.0, "highest_NQR_line_MHz": 25.0}, "Ge": {"Vzz_1e21_V_per_m2": 2.13, "asymmetry": 0.0, "isotope": "73Ge", "quadrupole_coupling_size_MHz": 10.1, "highest_NQR_line_MHz": 1.68}, "P": {"Vzz_1e21_V_per_m2": 5.7, "asymmetry": 0.0}}}, "structure": {"origin_choice": 2, "cell": {"a": 4.19, "c": 9.531}, "sites": [["La", "2c", 0.25, 0.25, 0.3057], ["Ir", "2a", 0.75, 0.25, 0], ["Ge", "2c", 0.25, 0.25, 0.8674], ["P", "2c", 0.25, 0.25, 0.6254]], "relaxed_in": "r²SCAN", "starting_structure": "a calculated one from the Alexandria database"}, "ground_state": {"method": "r²SCAN", "program": "dft", "energy_above_hull_meV_per_atom": 50, "magnetic_order": "none"}, "notes_on_the_results": {"notes": ["By Löwdin's projections in the DFT code, Ir's d orbitals hold 8.09 electrons, and dxy + dx²−y² − (dxz + dyz)/2 − dz² is −0.18, with z along the axis of Vzz. These counts move charge from anions to cations, so they compare only between sites with like neighbours, and to about 0.03 electron. A positive imbalance makes Vzz more positive, but uneven p orbitals, which aren't counted, often outweigh it.", "The gradient at Ir is less sure than the known error says.", "At La, Ge and P, a coarser mesh of k-points may change the gradient by up to a quarter, or by 0.04 × 10²¹ V/m² where it is small."]}, "run_times": {"this_property": ["r²SCAN single point with electric field gradients (8 atoms, 2,352 k-points): 50 s on 4 vCPUs (Intel Xeon).", "r²SCAN single point with electric field gradients on a coarser k-mesh as a check (8 atoms, 1,152 k-points): 25 s on 4 vCPUs (Intel Xeon).", "r²SCAN single point (8 atoms, 576 k-points): 24 s on 4 vCPUs (AMD EPYC).", "Together these used 6.6 vCPU-minutes."]}}